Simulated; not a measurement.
{"property": "migration barrier, by several methods", "host": "ZnO", "host_structure": "wurtzite", "defect": "interstitial S", "charge": 0, "unpaired_electrons": 0, "definition": "The highest point of the lowest path that was found on which the guest can travel without end in at least one direction, counted from the defect's lowest form (a form is a relaxed local minimum), at a fixed charge and spin. As for diffusion in equilibrium, the path needn't pass through that form, though a guest that starts there has to get out of it first. The guest may take a host atom's site while that atom stays beside it (within 3.3 Å for the lowest form, unless the path has a lower one, and about 4.7 Å on the way, or 0.3 Å more in the larger cell). It leaves out the energy to form the defect, and any trapping at others. That path is r²SCAN's, for travel in all three dimensions. A rough first look in r²SCAN tried the charges +2, 0 and −2, and set aside −2, for which it had no lowest form that held its carriers. This one was taken as the lowest of the rest over part of the gap. It needn't be the stable one at a given Fermi level.", "in_every_method": "The structures are r²SCAN's, in fixed supercells on the host's r²SCAN lattice, and the other methods' values are at those. A method shares the doubts of those that it builds on. There is no zero-point, thermal or spin–orbit term, and the two functionals have no added dispersion term. The values are for supercells with no spin polarisation, and a state with opposite moments on two parts of the defect can be lower.", "check_against_measurements": "The only measured barriers of interstitials in oxides were of H, Li and He in TiO₂, SnO₂ and In₂O₃. The methods agreed far better with each other than with those. The search can miss a lower form or path, which no later method would mend, and a measured barrier can include trapping or be along a harder direction.", "methods": [{"method": "r²SCAN", "program": "dft", "how": "Plane-wave PAW DFT, on the host's r²SCAN lattice, with the supercell fixed and all atoms free. Forms were relaxed from many starts and joined by climbing-image elastic bands, in r²SCAN at 420 eV, in 96 sites with one mean-value k-point. The search then went on from its low forms and hops in 300 sites with one mean-value k-point. In all it took 104 relaxations and 76 bands in r²SCAN. r²SCAN's barrier is from single points on the deciding structures, at 520 eV with 2×2×2 k-points. Those runs were made earlier, and aren't among the times below.", "known_error": "It missed 5 measured barriers in oxides by 0.42 eV on average (at worst 1.16 too low).", "barrier_eV": 0.77}, {"method": "HSE06", "program": "dft", "how": "r²SCAN's value, plus the change from r²SCAN to HSE06 in self-consistent single points, in 96 sites at 520 eV with one mean-value k-point.", "known_error": "It missed 5 measured barriers in oxides by 0.44 eV on average (at worst 1.17 too low).", "barrier_eV": 0.82}, {"method": "RPA+ on r²SCAN's orbitals", "program": "dft", "how": "r²SCAN's value, plus the change from r²SCAN to exact exchange with random-phase correlation and a local short-range correction, evaluated once on r²SCAN's orbitals. That is for the whole cell of 96 sites at 500 eV, without the cores' correlation, at the one k-point (½, ½, 0).", "known_error": "It missed 5 measured barriers in oxides by 0.47 eV on average (at worst 1.16 too low). Another k-point moved its change by up to 0.24 eV in a test with a small gap, and by 0.03 or less in four others.", "barrier_eV": 0.8, "each_run_with_its_scf": ["29.8 minutes on 32 vCPUs, with 29 GiB", "30.1 minutes on 32 vCPUs, with 29 GiB"]}, {"method": "RPA+ on HSE06's orbitals", "program": "dft", "how": "HSE06's value, plus the change from HSE06 to exact exchange with random-phase correlation and a local short-range correction, evaluated once on HSE06's orbitals. That is for the whole cell of 96 sites at 500 eV, without the cores' correlation, at the one k-point (½, ½, 0).", "known_error": "It missed 5 measured barriers in oxides by 0.47 eV on average (at worst 1.16 too low). Other k-points moved its change by up to 0.05 eV in five hops in Si and Ge.", "barrier_eV": 0.82, "each_run_with_its_scf": ["48.8 minutes on 32 vCPUs, with 38 GiB", "43.5 minutes on 32 vCPUs, with 38 GiB"]}, {"method": "CCSD(T) embedded in RPA+", "program": "dft", "how": "The value in RPA+ on HSE06's orbitals, plus the change when coupled cluster with singles, doubles and perturbative triples replaces it for 62 electrons on and around 1 S, 2 O and 4 Zn, in the same cell and at the same k-point. It keeps about 8 to 11 virtual natural orbitals for each occupied one, with an MP2 correction for more. The rest of the crystal stays in RPA+.", "known_error": "It missed 5 measured barriers in oxides by 0.46 eV on average (at worst 1.13 too low). A larger region or more virtual orbitals moved it by up to 0.03 eV in five simple closed-shell hops.", "barrier_eV": 0.85, "each_run_with_its_scf_and_rpa": ["99.2 minutes on 32 vCPUs, with 40 GiB", "88.4 minutes on 32 vCPUs, with 42 GiB"]}], "warnings_in_those_runs": {"correlation_precision": "With these settings, the correlated method runs partly below double precision."}, "structures": {"about": "r²SCAN's places in the smaller cell, in Å, of the atoms near the change, at the minimum and then at the saddle, where like atoms are paired by nearness. The saddle needn't lie beside the minimum, so the arrows needn't show a single hop, and an atom's periodic image may be nearer to the guest than the place that is shown. A star marks CCSD(T)'s region.", "unit_cell_ang": [[3.235, 0.0, 0.0], [-1.618, 2.802, 0.0], [0.0, 0.0, 5.211]], "supercell_ang": [[0.0, 0.0, 10.422], [0.0, 11.207, 0.0], [-9.705, -5.603, 0.0]], "atoms": ["S* 0.00 0.00 0.00 → 0.51 0.30 -1.01", "O* -1.00 -0.57 1.20 → -0.39 -0.22 0.80", "Zn* -2.32 0.90 1.21 → -2.01 0.77 1.06", "Zn* -0.38 -2.46 1.22 → -0.34 -2.12 1.06", "O* 1.30 0.76 -2.36 → 1.61 0.93 -2.44", "Zn* 1.65 0.96 1.12 → 1.41 0.82 1.12", "Zn* -0.44 -0.24 -2.18 → -0.98 -0.56 -2.36", "Zn -0.40 -0.23 3.45 → -0.36 -0.21 3.55", "Zn 1.28 2.58 -1.61 → 1.29 2.69 -1.52", "Zn 2.86 -0.17 -1.61 → 2.98 -0.22 -1.52", "O -2.08 0.83 3.17 → -2.01 0.75 3.07", "O -0.33 -2.20 3.17 → -0.36 -2.11 3.07", "O -1.99 -3.12 0.34 → -1.95 -3.02 0.37", "O -3.70 -0.16 0.34 → -3.60 -0.17 0.37", "Zn -3.50 -2.02 0.95 → -3.55 -2.05 0.97", "O 3.07 -0.15 0.37 → 3.03 -0.17 0.47", "O 1.40 2.75 0.37 → 1.36 2.71 0.47", "O 1.29 0.75 3.02 → 1.29 0.75 3.08", "O -2.08 0.76 -2.42 → -2.30 0.77 -2.46", "O -0.39 -2.17 -2.42 → -0.49 -2.37 -2.47", "O -2.01 2.62 0.38 → -1.96 2.60 0.36", "O 1.26 -3.04 0.39 → 1.26 -2.99 0.36"]}, "run_times": ["r²SCAN single point, in the DFT code, 2 runs (97 atoms): 9 to 10 s each on 16 vCPUs (AMD EPYC).", "HSE06 single point, in the DFT code, 2 runs (97 atoms): 53 to 58 s each on 16 vCPUs (AMD EPYC).", "RPA+ single point on r²SCAN's orbitals, in the DFT code, 2 runs (97 atoms): 1,788 to 1,805 s each on 32 vCPUs (AMD EPYC).", "RPA+ single point on HSE06's orbitals, in the DFT code, 2 runs (97 atoms): 2,615 to 2,931 s each on 32 vCPUs (AMD EPYC).", "CCSD(T) within RPA+ single point on HSE06's orbitals, in the DFT code, 2 runs (97 atoms): 5,305 to 5,957 s each on 32 vCPUs (AMD EPYC)."]}